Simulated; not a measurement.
{"formula": "Mn3Co4Ge", "space_group": "I4/mmm", "property": "magnetocrystalline anisotropy and orbital moments", "method": {"name": "r²SCAN with spin–orbit coupling, in the projected form, by second variation, summed by tetrahedra, without the spins' canting", "program": "dft", "known_error": "On 20 ferromagnetic metals in our tests, given their measured structures and orders, it had the measured easy direction for 16 and the anisotropy constant within a factor of two for 10, but another order can reverse its sign. r²SCAN has no unique form for spins that can tilt. On 60 random magnets with small cells, in the DFT code but with smearing, older PAW data and coarser k-meshes, the spin–orbit part in its multicollinear form, which we trust less, differed from the projected form's by a median of 21%, and had the other sign for 6."}, "notes": ["These values belong to the calculated collinear order, which may well not be the real one, and another order would have others.", "The anisotropy field is 2K/M, the magnetic hardness is √(K/μ₀M²), and the bound on the energy product is for a coercivity as large as that field.", "The anisotropy is for 0 K, and includes the dipolar energy. We haven't tested the orbital moments against measurements.", "An element's sites are numbered as they come in the structure.", "The remaining notes are on the crystal's structure and ground state.", "r²SCAN puts the magnetic metals Cr, Fe and Co too low in energy beside many of their compounds, so one that has been made can seem unstable, most of all where that element is among its competing phases.", "r²SCAN can give a metal moments that are too large, or that the real one lacks, and can choose the wrong order.", "r²SCAN's large moments on Mn made several metals' volumes over 5% too large in our tests."], "values": {"anisotropy_constant_MJ_per_m3": 0.23, "anisotropy_energy_meV_per_magnetic_atom": 0.019, "easy_axis": "c", "direction_is_clear_of_the_k_point_error": true, "anisotropy_field_T": 0.35, "magnetic_hardness_parameter": 0.32, "bound_on_the_energy_product_kJ_per_m3": 359, "spin_magnetisation_T": 1.65, "orbital_moments_μB": {"spins along c": {"Mn1": 0.016, "Mn2": 0.014, "Co": 0.024}, "spins along a": {"Mn1": 0.018, "Mn2": 0.014, "Co": 0.023}}}, "structure": {"cell": {"a": 4.016, "c": 11.394}, "sites": [["Mn", "2a", 0, 0, 0], ["Mn", "4e", 0, 0, 0.251], ["Co", "8g", 0, 0.5, 0.1255], ["Ge", "2b", 0, 0, 0.5]], "relaxed_in": "r²SCAN", "starting_structure": "a calculated one from the Alexandria database"}, "ground_state": {"method": "r²SCAN", "program": "dft", "energy_above_hull_meV_per_atom": 37, "magnetic_order": "ferromagnetic"}, "notes_on_the_results": {"notes": ["Spin–orbit coupling is added to the collinear state by second variation. In r²SCAN the spin moments within atomic spheres are Mn1 3.07, Mn2 3.09, Co 1.08, Ge −0.07 μB. The magnetic atoms are taken to be those of Mn1, Mn2 and Co.", "The easy axis is c. Spins at right angles to it, along a, cost 0.0186 meV per magnetic atom more, so K = 0.227 MJ/m³, to within about 0.013 from the k-points and how they are summed.", "In meV per magnetic atom, the energy along a less that along c is made of +0.0198 from spin–orbit coupling in second variation with smearing, +0.0021 from removing the smearing and −0.0032 from the dipolar fields between the atoms (without a sample's shape). Half the change in each element's spin–orbit energy is Mn +0.0079, Co +0.0078, Ge +0.0031. That splits what two elements cause together equally between them, and would add up to the first part if second order were exact.", "Orbital moments are means over a site's atoms, projected on orthogonalised (Löwdin) atomic orbitals, in second variation, and positive where parallel to the atom's spin.", "The dipolar part is summed over the spin density of the run without spin–orbit coupling. It leaves out each atom's field on itself, taking an atom to be all the points that lie nearest to it. With touching spheres as the atoms, it would be −0.0034 meV per magnetic atom, in place of −0.0032.", "In its projected form, r²SCAN sees the spin density only along the direction that is being tested, so a tilt of the spins away from that direction has no exchange field. Symmetry lets the spins cant when they lie along some of these directions. The projected form leaves out the energy of that canting, which can exceed the whole anisotropy, and reverse its sign.", "The finest k-mesh has 4,096 points. The directions' energies are summed on it by tetrahedra, which have no smearing but converge more slowly with the k-mesh. The density, the spin and orbital moments and the elements' shares have a Gaussian smearing of 0.1 eV. The PAW data and the cutoff, of 561 eV, are the defaults of the DFT code."]}, "run_times": {"this_property": ["r²SCAN single point (8 atoms, 512 k-points, spin-polarised): 17 s on 4 vCPUs (Intel Xeon).", "NumPy and SciPy, dipolar sum over the spin density: 3 s on 4 vCPUs (Intel Xeon).", "r²SCAN single point with force-theorem magnetic anisotropy, continued from the converged state, 2 runs (8 atoms, 512 k-points, spin-polarised): 65 s and 3.1 min (4,096-point k-mesh for the non-self-consistent bands) on 4 vCPUs (Intel Xeon).", "Together these used 18 vCPU-minutes."]}}